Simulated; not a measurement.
{"material": "amorphous Pb₄₆W₄₀Te₁₄ oxide", "nominal_atomic_percent": {"O": 65.99, "Pb": 15.65, "Te": 4.76, "W": 13.61}, "how_its_cells_were_made": "The learned potential PET-MAD-S 1.6 cooled 6 melts of about 102 atoms (starting temperature 3900 to 4300 K) at 85 to 94 K/ps, with its pressure corrected to DFT's, to 45% of their starting temperature, and then to 300 K in a few ps. VASP, in r²SCAN+rVV10 without spin, then relaxed each glass's atoms and volume at 0 K. Springs kept the hot anions from pairing. So fast a quench leaves more disorder than a real glass has, and the composition may really crystallise or unmix.", "cell": "Number 4 of 5. One cell's values scatter about the glass's.", "atoms_in_the_cell": {"O": 66, "Pb": 16, "Te": 4, "W": 14}, "structure": {"method": "A learned potential's quench, last relaxed in r²SCAN+rVV10 by our DFT code.", "cubic_cell_side_angstrom": 11.924, "positions_angstrom": {"O": [[10.18, 11.59, 10.24], [6.87, 4.52, 1.32], [7.41, 7.94, 0.5], [9.69, 6.87, 0.82], [10.48, 6.41, 3.73], [1.37, 3.4, 1.16], [10.83, 11.04, 1.42], [4.64, 11.13, 3.16], [3.63, 7.13, 5.14], [5.05, 5.32, 8.33], [2.95, 5.42, 0.53], [5.61, 9.66, 11.35], [2.74, 9.01, 3.83], [4.66, 10.6, 5.98], [0.48, 5.77, 2.12], [6.58, 1.5, 2.98], [2.83, 6.16, 7.61], [1.84, 11.56, 3.26], [4.48, 8.21, 7.34], [0.89, 11.58, 11.3], [4.47, 6.27, 2.8], [8.68, 2.57, 6.46], [4.06, 1.54, 4.09], [3.55, 0.78, 10.28], [7.41, 6.05, 10.58], [8.71, 8.52, 10.12], [9.36, 4.17, 11.39], [4.68, 10.2, 8.93], [11.28, 9.18, 11.3], [4.24, 8.82, 1.91], [11.49, 9.42, 4.42], [2.34, 2.73, 8.85], [0.24, 4.48, 11.02], [2.96, 11.73, 7.87], [8.27, 10.59, 11.83], [3.33, 1.96, 6.53], [8.47, 2.38, 1.38], [10.89, 4.37, 5.57], [10.85, 1.53, 0.24], [8.14, 1.64, 10.63], [10.64, 2.68, 9.85], [4.05, 7.13, 10.23], [5.69, 3.79, 3.61], [10.3, 0.94, 4.61], [11.83, 4.92, 8.44], [11.1, 3.55, 2.9], [6.16, 6.5, 6.31], [9.44, 11.79, 7.1], [4.23, 2.08, 1.52], [6.11, 0.03, 0.81], [0.84, 6.91, 11.72], [3.52, 11.49, 1.05], [9.27, 8.99, 2.67], [10.25, 6.35, 10.21], [1.68, 9.59, 1.27], [11.55, 1.88, 7.05], [5.2, 2.05, 8.42], [2.06, 9.45, 6.95], [9.12, 4.56, 8.53], [8.91, 8.35, 5.28], [1.28, 5.1, 4.47], [5.97, 8.34, 4.05], [4.19, 4.54, 5.77], [4.85, 4.47, 10.75], [8.38, 4.02, 3.71], [1.44, 2.11, 4.51]], "Pb": [[6.67, 3.82, 9.55], [3.16, 3.72, 2.95], [8.38, 6.89, 2.78], [1.06, 2.14, 11.05], [11.72, 1.29, 2.78], [1.17, 3.7, 6.71], [8.07, 11.37, 9.71], [1.2, 8.05, 5.41], [0.2, 7.65, 9.8], [8.76, 4.8, 6.17], [3.25, 10.5, 10.91], [6.83, 8.71, 6.16], [5.48, 2.58, 5.7], [11.54, 8.12, 1.67], [5.28, 6.15, 0.45], [5.88, 8.29, 9.47]], "Te": [[3.58, 5.41, 9.6], [9.68, 9.79, 4.32], [6.85, 9.87, 0.84], [2.63, 0.8, 5.12]], "W": [[8.71, 7.12, 11.17], [7.14, 3.37, 2.64], [2.82, 10.36, 2.34], [3.77, 9.94, 7.33], [4.35, 7.88, 3.48], [11.5, 4.94, 3.92], [11.18, 10.97, 11.61], [1.18, 5.18, 0.56], [10.01, 1.34, 6.33], [5.12, 0.67, 2.15], [9.33, 2.4, 11.72], [3.54, 1.42, 8.6], [4.37, 6.12, 6.55], [10.57, 4.47, 9.58]]}}, "density": {"method": "The volume that VASP's r²SCAN+rVV10 gave after the learned potential's quench.", "known_error": "It was 4% from the measured density (root mean square) in 45 oxide glasses and dense films.", "g_per_cm3": 7.3}, "thermal_conductivity": {"method": "Calculated by the harmonic theory of Allen and Feldman, in r²SCAN+rVV10 without spin, by our plane-wave PAW DFT code. That relaxed the cell's atoms again at its volume, to 0.003 eV/Å, and found its force constants by perturbation theory, at 500 eV and Γ. They were interpolated to 4×4×4 wavevectors, with the long-ranged forces of the Born charges. A mode's diffusivity sums its couplings to the others by the heat flux, and we gave that sum's delta function a Gaussian's standard deviation of 0.88 meV, which is four spacings of the lower half of the modes. The modes have Bose–Einstein statistics, and the structure is frozen at every temperature. Anharmonicity, the long free paths of sound waves, any electrons' heat and a film's interfaces are left out.", "known_error": "It usually reads low, and it failed its check on films. For about 55 bulk oxide glasses at room temperature, it gave a median 0.8 of the measured value, and 0.65 to 1.1 for eight in ten. About a quarter of those were measured as diffusivities, which we multiplied by our own heat capacities. For 19 oxide and nitride films the median was 0.8 too, but that range was 0.5 to 1.6, and it predicted the changes between one laboratory's films no better than assuming none. In–Zn and In–Ga–Zn oxides read 0.45 to 0.75, and no oxide of Hf or Zr could be checked. Other temperatures are nearly unchecked, and the cold values can be much lower still, as Si₃N₄'s was at 100 K.", "cautions": ["Some of these results are doubtful; see the notes after them."], "at_300_k_w_per_m_k": 0.386, "along_x_y_and_z_at_300_k_w_per_m_k": [0.34, 0.415, 0.403], "by_temperature_w_per_m_k": {"100 K": 0.235, "150 K": 0.293, "200 K": 0.334, "250 K": 0.364, "300 K": 0.386, "400 K": 0.416, "500 K": 0.434, "600 K": 0.445}, "notes_on_the_results": {"cautions": ["In this cell, some interpolated modes away from Γ are imaginary, and are left out."]}}, "dielectric_response": {"method": "Perturbation theory in r²SCAN+rVV10 by our DFT code, on a shifted 2×2×2 mesh, with the ions' part from the harmonic modes at Γ. One soft mode can dominate that part in a cell.", "known_error": "These weren't themselves checked against measurements. In 356 oxide cells both constants were a median 2% above those of a method in VASP, whose static constant erred by about 25% against measured oxides. That one was 1.6 to 1.8 times too high for five of nine films with much La or Zr, and only 0.4 to 0.6 of the four highest measured constants, those of Nb₂O₅, SrTa₂O₆, LaLuO₃ and a bismuth borate.", "electronic_dielectric_constant": 4.26, "static_dielectric_constant": 24.0, "mean_born_charges_e": {"O": -2.19, "Pb": 3.29, "Te": 3.75, "W": 5.49}}, "notes_on_the_results": {"remarks": ["One melt gave no relaxation. The relaxation stalled."]}, "run_times": ["r²SCAN+rVV10 relaxation, perturbation theory with a field and Allen–Feldman sums in our DFT code (100 atoms): 751 s on 16 vCPUs (AMD EPYC)."]}